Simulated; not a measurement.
{"formula": "Y3Pd2In4", "space_group": "P-6", "property": "relaxed structure and formation energy", "method": {"name": "r²SCAN", "program": "dft", "known_error": "On alloys and other crystals with few anions or none in our tests, it missed measured formation enthalpies by 0.05 eV per atom and volumes by 1.5% on average. Its competing phases and elements may have used any of our builds. Put on one zero, their energies agreed within 0.13 meV per atom in nine of ten, but about one magnetic run in fifty ended in another state."}, "notes": ["A learned potential took the relaxation's first steps, and DFT finished it. No distortion of lower symmetry was looked for, except any that an order of spins or orbitals brings, so the crystal may be unstable against one.", "The hull is built from a list of measured and predicted phases of these elements, in the same method. Most of those were relaxed by a learned potential and then loosely by DFT, which in a few left the potential's cell as it was.", "In our tests the cohesive energies of 22 transition metals missed by 0.4 eV per atom on average, and a compound carries its elements' errors in proportion.", "The states at the Fermi level are averaged over about 0.1 eV.", "A label such as Pd1 counts that element's sites, in the structure's order.", "The formation energy is relative to hcp Y (ferromagnetic in r²SCAN, unlike the real metal; the moments lower that metal by about 40 meV per Y atom), fcc Pd (ferromagnetic in r²SCAN, unlike the real metal; the moments lower that metal by about 10 meV per Pd atom) and tetragonal In.", "Our list of phases has no other structure of this formula, so none was compared."], "structure": {"cell": {"a": 7.814, "c": 3.889}, "sites": [["Y", "3j", 0.0242, 0.4134, 0], ["Pd", "1a", 0, 0, 0], ["Pd", "1d", "1/3", "2/3", 0.5], ["In", "1f", "2/3", "1/3", 0.5], ["In", "3k", 0.003, 0.7466, 0.5]], "relaxed_in": "r²SCAN", "before_relaxation": {"source": "a guess, made by putting other elements into another crystal's structure, and relaxing or resizing it with learned potentials", "space_group": "P-6", "cell": {"a": 7.632, "c": 4.079}, "sites": [["Y", "3j", 0.0194, 0.415, 0], ["Pd", "1a", 0, 0, 0], ["Pd", "1d", "1/3", "2/3", 0.5], ["In", "1f", "2/3", "1/3", 0.5], ["In", "3k", 0.0069, 0.753, 0.5]]}}, "values": {"formation_energy_eV_per_atom": -0.821, "energy_above_hull_meV_per_atom": 0, "cohesive_energy_eV_per_atom": 4.17, "band_gap_eV": 0.0, "states_at_fermi_level_per_eV_per_atom": 0.37, "unenhanced_sommerfeld_coefficient_mJ_per_K2_per_mol_of_atoms": 0.87, "density_g_per_cm3": 7.58, "volume_Å3_per_atom": 22.85, "magnetic_order": "none", "dimensions_of_bonding": 3, "is_polar": false, "nearest_neighbours_Å": {"Pd–In": 2.78, "Y–Pd": 2.96, "In–In": 2.97}, "neighbours": {"Y": "3 Pd (2 at 2.96 and 1 at 3.14 Å) and 8 In at 3.20 to 3.47 Å", "Pd1": "6 In at 2.78 Å and 3 Y at 3.14 Å", "Pd2": "3 In at 2.94 Å and 6 Y at 2.96 Å", "In1": "3 In at 2.97 Å and 6 Y at 3.20 Å", "In2": "3 Pd (2 at 2.78 and 1 at 2.94 Å), 1 In at 2.97 Å and 6 Y (2 at 3.27, 2 at 3.32 and 2 at 3.47 Å) [2 more In at 3.45 Å]"}, "shortest_distances_of_other_pairs_Å": {"Y–Y": 3.86, "Pd–Pd": 3.89}, "lowest_mixture_of_other_formulas": [{"formula": "Y3PdIn5", "space_group": "P-62m", "share_of_atoms": 0.5, "formation_energy_eV_per_atom": -0.725, "structure_is_by_analogy": true}, {"formula": "YPdIn", "space_group": "P-62m", "share_of_atoms": 0.5, "formation_energy_eV_per_atom": -0.903, "structure_is_from": "the Materials Project"}], "energy_above_that_mixture_meV_per_atom": -7}, "notes_on_the_results": {"notes": ["No lower state came from starting with parallel or opposed spins. The first, coarse run had moments, which died in the relaxation."]}, "run_times": {"relaxation_and_ground_state": ["The learned potential PET-MAD, first guess at the structure, which DFT may not use (9 atoms): 12 s on 4 vCPUs (AMD EPYC).", "r²SCAN single point, 8 runs (9 atoms): from 12 s (225 k-points, light settings) to 31 s (637 k-points) on 4 vCPUs (AMD EPYC), summing to 2.5 min.", "r²SCAN single point, 5 runs (spin-polarised, light settings): from 12 s (18 atoms, 5×5×5 k-mesh) to 37 s (18 atoms, 162 k-points) on 16 vCPUs (AMD EPYC), summing to 2.2 min.", "r²SCAN relaxation, 3 runs (9 atoms): from 19 s (225 k-points, spin-polarised, 7 steps) to 22 s (637 k-points, 5 steps) on 16 vCPUs (AMD EPYC), summing to 63 s.", "r²SCAN single point with band energies (9 atoms, 250 k-points, bands at 152 k-points): 15 s on 16 vCPUs (AMD EPYC).", "Together these used 67 vCPU-minutes."]}}